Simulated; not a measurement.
{"formula": "Ag2CdSiS4", "space_group": "Pmn2_1", "property": "lattice thermal conductivity", "of": {"temperature_K": 300}, "method": {"name": "the phonons' Boltzmann equation with three-phonon, four-phonon and isotope scattering, and wave-like tunnelling between branches, on forces from r²SCAN", "program": "The DFT code, phono3py 4.13 and FourPhonon 1.3, with our own scripts for the force constants", "known_error": "In our test of r²SCAN near 300 K on 7 crystals with such strongly damped phonons, it was typically a factor of 1.4 from the measured value, and mostly too low."}, "notes": ["The crystal is taken as perfectly ordered, and any mixing of its elements on one kind of site, as in a solid solution, would usually lower the conductivity, and greatly if their masses differ widely.", "The conductivity is a mean over directions, for the perfect lattice as it is at 0 K, whether or not that survives to this temperature.", "The force constants were fitted to the forces in 86 randomly displaced supercells, with Born charges found by perturbation theory with r²SCAN.", "The strongest bonds set the cubic forces' share, which says little of a loosely held atom.", "The carriers' medians are weighted by the heat that each mode carries, and that of the free path needn't be the product of the other two. These medians follow whichever modes still carry the heat, so more scattering can raise them.", "Branches are counted from the lowest at each wavevector.", "The phonons' mesh has 441 wavevectors, and a listed mode's share of the heat is that of all its equivalent wavevectors together. The modes nearest Γ also stand for the longer waves that the mesh misses, so their shares, and those of the lowest frequencies, depend on the mesh. The four-phonon rates are sampled at random, so the lifetime and share of a mode that is scattered mostly that way can be far off.", "Tunnelling between branches is in the conductivity, and is left out of the shares of the heat and of the medians. Tunnelling isn't calculated again for any figure in grains, with one isotope or without four-phonon scattering.", "The grains' walls are taken to scatter every phonon.", "Wavevectors q are in the reciprocal axes of the conventional cell.", "The remaining notes are on the crystal's structure and ground state.", "r²SCAN puts Cu's and Ag's filled d levels too high, so such a compound's gap is typically 0.6 to 1.1 eV too narrow, and can close."], "caution": "Some of these results are doubtful; see the notes after them.", "structure": {"cell": {"a": 7.648, "b": 7.045, "c": 6.606}, "sites": [["Ag", "4b", 0.2397, 0.173, 0], ["Cd", "2a", 0, 0.3633, 0.4814], ["Si", "2a", 0, 0.6766, 0.9834], ["S", "2a", 0, 0.3945, 0.8679], ["S", "2a", 0, 0.6815, 0.3057], ["S", "4b", 0.2263, 0.8279, 0.88]], "relaxed_in": "r²SCAN", "starting_structure": "a calculated one from the Materials Cloud three-dimensional crystals database, as copied in the data set Massive Atomic Diversity"}, "values": {"conductivity_W_per_m_K": 0.74, "conductivity_by_axis_W_per_m_K": {"a": 0.86, "b": 0.63, "c": 0.72}, "isotopically_pure_conductivity_W_per_m_K": 0.74, "conductivity_in_100_nm_grains_W_per_m_K": 0.54, "lattice_thermal_diffusivity_mm2_per_s": 0.44, "isochoric_heat_capacity_MJ_per_m3_K": 1.67, "heat_carriers": {"median_free_path_nm": 26, "median_speed_km_per_s": 1.6, "median_lifetime_ps": 15, "percent_of_heat_capacity_that_carries_half_the_heat": 0.25}, "frequency_below_which_heat_is_carried_cm-1": {"50%": 22, "90%": 73}, "percent_of_heat_by_frequency_cm-1": {"0 to 20": 47, "20 to 40": 31, "40 to 60": 10, "60 to 80": 3, "80 to 100": 3, "100 to 120": 0, "120 to 140": 0, "140 to 160": 1, "160 to 180": 1, "over 180": 4}, "percent_of_heat_by_branch": {"1": 28, "2": 36, "3": 9, "4": 4, "5": 1, "6": 1, "7 to 48": 21}, "modes_that_carry_the_most_heat": [{"branch": 2, "at": "q = (1/7, 0, 0)", "equivalent_wavevectors": 2, "frequency_cm-1": 12, "speed_km_per_s": 1.9, "lifetime_ps": 130, "percent_of_heat": 7.9}, {"branch": 1, "at": "q = (1/7, 0, 0)", "equivalent_wavevectors": 2, "frequency_cm-1": 10, "speed_km_per_s": 1.8, "lifetime_ps": 95, "percent_of_heat": 4.9}, {"branch": 2, "at": "q = (1/7, 1/7, 0)", "equivalent_wavevectors": 4, "frequency_cm-1": 17, "speed_km_per_s": 1.6, "lifetime_ps": 53, "percent_of_heat": 4.1}, {"branch": 2, "at": "q = (0, 1/7, 1/9)", "equivalent_wavevectors": 4, "frequency_cm-1": 17, "speed_km_per_s": 2.2, "lifetime_ps": 29, "percent_of_heat": 3.9}, {"branch": 3, "at": "q = (0, 1/7, 0)", "equivalent_wavevectors": 2, "frequency_cm-1": 28, "speed_km_per_s": 3.8, "lifetime_ps": 14, "percent_of_heat": 3.7}, {"branch": 2, "at": "q = (0, 0, 1/9)", "equivalent_wavevectors": 2, "frequency_cm-1": 10, "speed_km_per_s": 1.6, "lifetime_ps": 94, "percent_of_heat": 3.6}, {"branch": 1, "at": "q = (1/7, 0, 1/9)", "equivalent_wavevectors": 4, "frequency_cm-1": 13, "speed_km_per_s": 1.7, "lifetime_ps": 43, "percent_of_heat": 3.3}, {"branch": 2, "at": "q = (0, 1/7, 0)", "equivalent_wavevectors": 2, "frequency_cm-1": 12, "speed_km_per_s": 1.6, "lifetime_ps": 67, "percent_of_heat": 3.2}], "heat_capacity_weighted_anharmonic_linewidth_percent_of_frequency": 4.9, "cubic_forces_at_classical_thermal_displacements_percent_of_harmonic": 21, "four_phonon_percent_of_heat_carrying_phonons_scattering": 24, "tunnelling_percent_of_conductivity": 19}, "ground_state": {"method": "r²SCAN", "program": "dft", "energy_above_hull_meV_per_atom": 0, "magnetic_order": "none"}, "notes_on_the_results": {"notes": ["The conductivity would be 36% higher without four-phonon scattering, and unchanged in the relaxation-time approximation.", "Our own correction for the longest sound waves, which phono3py's mesh samples poorly, gives 17% of the conductivity.", "At 300 K its phonons are strongly damped. Heat then also shifts their frequencies, which is left out, and can change the value by a third or more.", "A separate calculation of its harmonic spectrum, by frozen waves, found no imaginary mode at its own wavevectors."]}, "run_times": {"this_property": ["Drawing of randomly displaced supercells: 1 s on 4 vCPUs (AMD EPYC).", "r²SCAN single point, 90 runs: from 11 s (48 atoms, 2×2×2 k-mesh) to 85 s (80 atoms, 12 k-points) on 16 vCPUs, summing to 41 min.", "r²SCAN DFPT permittivity and Born charges with their ground state (16 atoms, 48 k-points, 384-point k-mesh for the field's response in a reduced basis): 6.0 min on 16 vCPUs (AMD EPYC).", "phono3py and FourPhonon, phonon Boltzmann transport with three-phonon scattering and randomly sampled four-phonon processes, after a fit of force constants to given forces (16 atoms, 441 three-phonon q-points): 3.3 min on 16 vCPUs (AMD EPYC).", "Together these used 14 vCPU-hours."]}}